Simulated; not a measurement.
{"formula": "La2Y9Sc", "space_group": "P4/mmm", "property": "orbital make-up of the electronic states", "method": {"name": "r²SCAN, with Löwdin's projections of the states", "program": "our DFT code", "known_error": "In our tests on 61 crystals, our DFT code and VASP agreed within 0.05 eV on a centre and 1 point on a share nine times in ten, but another choice of orbitals often changes a share by 10 to 60% of itself, and typically moves a centre by 0.1 eV, or by 0.3 for an early metal's d and 0.7 for a metal's p."}, "notes": ["Our DFT code projects the states on free atoms' orbitals, made orthogonal by Löwdin's method, and our own script averages over energy, so counts and shares are approximate.", "A shell's centre is the mean energy of the middle 80% of its filled states, over all its element's atoms, and its marks are the means around their 10% and 90% points. Its count includes its share of the bonds, so a formally empty shell has one too.", "Energies are from the Fermi level, and states are counted down to −12 eV, or −17 for La 5d, Y 4d and Sc 3d. A shell may have gaps between its marks, so its centre is a mean and needn't be a level. Weight in a distant band can pull a mark far out, and the centre too.", "Densities of states are of both spins, and are converged to about 5%, except beside narrow peaks and in dips. Those at the Fermi level are averaged over about 0.1 eV, so beside a steep edge they take in its tail.", "The rest of the states lies in shells that aren't named, such as most elements' outer s, or in no orbital, as between the atoms. Most metals' empty p shells aren't projected on, so their neighbours' counts and shares take in part of that weight.", "The d shells of La, Y and Sc are wide enough to take in part of the neighbours' states, so their weight in the filled states and at the Fermi level can be too high.", "The f shell of La is empty in the free atom, so its count is mixed in from other states, and its weight in the filled states and at the Fermi level depends much on the projection.", "The remaining notes are on the crystal's structure and ground state.", "r²SCAN can give a metal moments that are too large, or that the real one lacks, and can choose the wrong order."], "structure": {"cell": {"a": 5.087, "c": 15.604}, "sites": [["La", "2g", 0, 0, 0.3303], ["Y", "1c", 0.5, 0.5, 0], ["Y", "2e", 0, 0.5, 0.5], ["Y", "2h", 0.5, 0.5, 0.328], ["Y", "4i", 0, 0.5, 0.1599], ["Sc", "1a", 0, 0, 0]], "relaxed_in": "r²SCAN", "starting_structure": "a calculated one from the Alexandria database"}, "values": {"filled_shells": {"La 5d": {"electrons_per_atom": 2.6, "centre_eV": -1.08, "lower_mark_eV": -2.1, "upper_mark_eV": -0.3}, "La 4f": {"electrons_per_atom": 0.1, "centre_eV": -0.62, "lower_mark_eV": -1.4, "upper_mark_eV": -0.1}, "Y 4d": {"electrons_per_atom": 2.0, "centre_eV": -0.93, "lower_mark_eV": -2.0, "upper_mark_eV": -0.2}, "Sc 3d": {"electrons_per_atom": 1.7, "centre_eV": -0.71, "lower_mark_eV": -1.7, "upper_mark_eV": -0.1}}, "states_at_the_fermi_level_per_eV_per_atom": 0.85, "mean_states_per_eV_per_atom_in_ranges_from_the_fermi_level": {"−1.5 to 0 eV": 1.24, "−0.3 to 0 eV": 1.04, "0 to 0.3 eV": 0.98, "0 to 1.5 eV": 1.55}, "shares_at_the_fermi_level_percent": {"Y 4d": 67, "La 5d": 13, "Sc 3d": 7, "La 4f": 2, "the rest": 11}, "states_at_the_fermi_level_per_eV_per_atom_of_its_element": {"La 5d": 0.67, "La 4f": 0.081, "Y 4d": 0.76, "Sc 3d": 0.7}}, "ground_state": {"method": "r²SCAN", "program": "our DFT code", "energy_above_hull_meV_per_atom": 50, "magnetic_order": "antiferromagnetic"}, "notes_on_the_results": {"notes": ["Within 1.5 eV of the Fermi level the density of states, per eV and atom and averaged over about 0.1 eV, is highest (2.05) at +1.35 eV. Within 1.5 eV of the Fermi level it is lowest (0.82) at +0.05 eV."]}, "run_times": {"this_property": ["Our DFT code, r²SCAN single point with density of states, 2 runs (24 atoms, 75 k-points, 405-point k-mesh for the density of states, spin-polarised): 3.3 to 6.2 min each on 16 vCPUs (AMD EPYC)."]}}